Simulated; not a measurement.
{"formula": "Nb4V2In3C3", "space_group": "C2/c", "property": "electric field gradients and quadrupole couplings", "method": {"name": "r²SCAN", "program": "dft", "known_error": "In our tests on 74 crystals, 83 quadrupole couplings of various elements lay typically 10% from the measured ones, and within 25% four times in five, though small ones can be far off."}, "notes": ["The gradients are for atoms at rest. Vzz is the tensor's principal value of largest size. A coupling is the size of eQVzz/h, for the isotope's tabulated quadrupole moment Q (Stone, IAEA, INDC(NDS)-0833, 2021). A site's number counts its element's sites in the structure's order.", "Spin–orbit coupling is left out, which can move the gradients at and beside In. In our tests it moved some heavy elements' by next to nothing, and Bi's in Bi₂Se₃ by over half."], "values": {"sites": {"Nb1": {"Vzz_1e21_V_per_m2": 3.76, "asymmetry": 0.13, "isotope": "93Nb", "quadrupole_coupling_size_MHz": 29.1, "highest_NQR_line_MHz": 4.84}, "Nb2": {"Vzz_1e21_V_per_m2": 3.74, "asymmetry": 0.16, "isotope": "93Nb", "quadrupole_coupling_size_MHz": 28.9, "highest_NQR_line_MHz": 4.81}, "V": {"Vzz_1e21_V_per_m2": 1.57, "asymmetry": 0.34, "isotope": "51V", "quadrupole_coupling_size_MHz": 1.98, "highest_NQR_line_MHz": 0.419}, "In1": {"Vzz_1e21_V_per_m2": -20.1, "asymmetry": 0.1, "Vzz_axis": "at 38° to its shortest bond (to Nb)", "isotope": "115In", "quadrupole_coupling_size_MHz": 375, "highest_NQR_line_MHz": 62.5}, "In2": {"Vzz_1e21_V_per_m2": -20.3, "asymmetry": 0.1, "Vzz_axis": "at 38° to its shortest bond (to Nb)", "isotope": "115In", "quadrupole_coupling_size_MHz": 379, "highest_NQR_line_MHz": 63.2}, "C1": {"Vzz_1e21_V_per_m2": 0.27, "asymmetry": 0.36}, "C2": {"Vzz_1e21_V_per_m2": 0.11, "asymmetry": 0.7}}}, "structure": {"cell": {"a": 9.39, "b": 5.417, "c": 14.507, "beta": 102.46}, "sites": [["Nb", "8f", 0.1113, 0.0822, 0.0832], ["Nb", "8f", 0.2217, 0.0837, 0.4167], ["V", "8f", 0.0584, 0.4165, 0.9245], ["In", "4e", 0, 0.9039, 0.25], ["In", "8f", 0.1601, 0.4231, 0.2495], ["C", "4c", 0.25, 0.25, 0], ["C", "8f", 0.0801, 0.2596, 0.5]], "relaxed_in": "r²SCAN", "starting_structure": "a calculated one from the Open Quantum Materials Database"}, "ground_state": {"method": "r²SCAN", "program": "dft", "energy_above_hull_meV_per_atom": 23, "magnetic_order": "none"}, "notes_on_the_results": {"notes": ["By Löwdin's projections, In1's p orbital along the axis of Vzz holds 0.99 electrons, and the two across it 0.65 each on average; In2's p orbital along the axis of Vzz holds 0.99 electrons, and the two across it 0.65 each on average. These counts move charge from anions to cations, so they compare only between sites with like neighbours, and to about 0.03 electron. In our tests such counts followed large changes of a gradient, but not always those of about 10%.", "At Nb1, Nb2, V, C1 and C2, a coarser mesh of k-points may change the gradient by up to a quarter, or by 0.04 × 10²¹ V/m² where it is small."]}, "run_times": {"this_property": ["r²SCAN single point with electric field gradients, 2 runs (24 atoms): 10 s (243 k-points) and 27 s (576 k-points) on 16 vCPUs (AMD EPYC).", "r²SCAN single point (24 atoms, 243 k-points): 18 s on 16 vCPUs (AMD EPYC).", "Together these used 15 vCPU-minutes."]}}